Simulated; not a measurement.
{"property": "binding of a point defect to a dislocation", "host": "Si", "host_structure": "diamond-cubic", "dislocation": "30° Shockley partial", "burgers_vector": "1/6⟨112⟩, 2.22 Å long", "line": "⟨110⟩", "glide_plane": "{111}", "form": "glide set, with its core atoms paired along the line", "defect": "interstitial V", "series": ["Interstitials at the 30° Shockley partial in Si, by defect", "Interstitial V at the dislocations of Si, by dislocation", "Interstitial V at the 30° Shockley partial in diamond-cubic elements, by host"], "definition": "The defect's energy in the perfect crystal less that at its best place found at the core, each over the same cell without it, so that a positive value means attraction. The defect is defined by the atoms added and removed, and may take any shape. The main value has the Fermi level at the middle of each method's own gap, and on each side the charge that HSE06 makes stable there, among those found. The cores' own bands keep their filling.", "cell": "A periodic cell of 576 atoms, 15.4 Å long along the line, has two straight dislocations of opposite sign, joined by a ribbon of intrinsic stacking fault. Each lies 18 Å from the nearest other, and the cell was strained to cancel its mean stress, except along the line. One dislocation takes the defect.", "method": "Plane-wave PAW DFT in our DFT code, at 0 K, with no vibrations or spin–orbit coupling. Every run has a cutoff of 330 eV (the middle of its fade, and below the program's default for many elements) and Gaussian smearing of 0.01 eV. r²SCAN relaxed the structures, at its own lattice. The values in HSE06 and a dielectric-dependent r²SCAN hybrid (8.5% exact exchange, which is 1/ε∞ in r²SCAN) are single points on those. Each supercell's energy follows our DFT code's search for lower electronic states, magnetic ones included. The reference is a perfect supercell of 576 atoms with the same length along the line. Forces are under 0.02 eV/Å, at the k-point (¼, ¼, ¼). Charged cells have Kumagai and Oba's correction, with r²SCAN's static permittivity (a mean of 11.7), and the two cells are aligned by the potential at the atoms farthest from the cores. A charge counts only where our own test finds its carriers bound to the defect, and not spread through the cell or along a core. A carrier that only a hybrid's own relaxation would trap is missed.", "search": "At the core the learned potential PET-OMat made 96 relaxations, from unlike hollows and other places and from random leaps. At each charge of the main search another learned potential relaxed 76 starts. In 240 more in all, the interstitial had changed places with a near atom. DFT relaxed 29 structures: the lowest of those, and at other charges its own lowest, and some for their likeness to the crystal's best. The perfect crystal was searched likewise, with 3 in DFT.", "known_errors": "This kind of calculation missed its small check against measurements. In Si, r²SCAN binds neutral O 44% and neutral B 90% more strongly than measured, and neutral Au 53% more weakly, though measurements average over sites. A weaker check of sites, mostly against images of nitride alloys, passed with 9 of 10: in eight cases in GaN, AlN and diamond (four from one experiment) r²SCAN puts the solute on the observed side of the core, as its size alone would, and in GaN it picks the dislocation that gathers more Al, but not the one that gathers more Mg. Binding energies in other hosts, and the charge levels, are unchecked. In 15 repeats, a cell with 1.8 times the atoms changed r²SCAN's binding by 0.025 eV (3%) on average, and by up to 0.08 eV (20%) for a charged dopant in GaAs. In 5, a longer line changed it by 0.016 eV (1%) on average. In 29 random cases, two searches from different seeds, one twice as wide and neither with exchanges of atoms, gave main values within 0.05 eV in 25. For a vacancy and an interstitial in SiC they differed by 0.6 and 0.7 eV (19 and 66%). In 6 cases the energy at some charge differed by over 0.1 eV, so the other charges and the levels are less sure. On 67 bindings in 14 semiconductors, r²SCAN in VASP differed by 0.024 eV (2%) on average, and at most by 0.18 eV (43%), for Cu in InP. That leaves out five in which VASP ended in another spin state, and those in which it gave no value. In 58 tests of r²SCAN, PBEsol and RPBE on small cells, these settings gave forces within 0.5% of those at 600 eV with the default cores.", "charge": {"at_the_core": 1, "in_the_perfect_crystal": 1}, "binding_energy_eV": {"r²SCAN": 0.12, "HSE06": 0.25, "dielectric-dependent r²SCAN hybrid": 0.18}, "agreement": "All find attraction. They span 0.13 eV, or 71% of their mean size.", "by_charge": {"+3": {"r²SCAN at the core": "leaves holes in a band", "r²SCAN in the perfect crystal": "not calculated"}, "+2": {"r²SCAN at the core": "10 Si at 2.42–2.77 Å, 3.0 μB", "r²SCAN in the perfect crystal": "10 Si at 2.47–2.76 Å, 3.0 μB", "binding_eV": {"r²SCAN": 0.16, "HSE06": 0.15}}, "+1": {"r²SCAN at the core": "9 Si at 2.53–3.03 Å, 4.0 μB", "r²SCAN in the perfect crystal": "10 Si at 2.47–2.75 Å, 4.0 μB", "binding_eV": {"r²SCAN": 0.12, "HSE06": 0.25}}, "0": {"r²SCAN at the core": "9 Si at 2.58–3.11 Å, 5.0 μB", "r²SCAN in the perfect crystal": "10 Si at 2.48–2.73 Å, 5.0 μB", "binding_eV": {"r²SCAN": 0.16, "HSE06": 0.25}}, "−1": {"r²SCAN at the core": "10 Si at 2.35–2.79 Å, 0.0 μB, but not stable while the clean core is neutral, so the core itself may hold these carriers", "r²SCAN in the perfect crystal": "not calculated"}}, "charge_levels": {"about": "Transitions between the charges that count, in eV above the perfect crystal's valence edge, so with no shallow, hydrogen-like ones. HSE06 has only the charges that r²SCAN makes stable in or near its gap, at the core or in the crystal. The core's are given only within the window in which the clean core stays neutral, as judged by the clean array's bands and by opening a bond to trap two carriers.", "r²SCAN": {"crystal's_gap": 0.77, "in_the_perfect_crystal": {"+2/+1": 0.21, "+1/0": 0.57}, "window": [0.14, 0.73], "at_the_core": {"+2/+1": 0.24, "+1/0": 0.53}, "binding_eV_with_the_Fermi_level_at_the_window's_ends": [0.16, 0.16]}, "HSE06": {"crystal's_gap": 1.15, "in_the_perfect_crystal": {"+2/+1": 0.44, "+1/0": 1.0}, "window": [0.16, 1.11], "at_the_core": {"+2/+1": 0.34, "+1/0": 0.99}, "binding_eV_with_the_Fermi_level_at_the_window's_ends": [0.15, 0.25]}}, "by_place": {"about": "r²SCAN's binding at each unlike place that it relaxed, with the charge +1 there and in the perfect crystal.", "columns": ["x from the core's middle (Å)", "y", "the clean site's volume (% over the crystal's)", "nearest atoms", "binding (eV)"], "rows": [[-0.7, 1.3, 1.7, "9 Si at 2.53–3.03 Å", 0.12], [0.5, -4.2, 3.0, "9 Si at 2.45–2.78 Å", 0.11], [-2.1, 4.6, -1.6, "10 Si at 2.42–2.80 Å, with 2 μB, for 4 in the crystal", 0.07], [1.2, 4.6, -2.4, "10 Si at 2.43–2.76 Å", 0.06], [-1.1, 1.6, -1.1, "9 Si at 2.34–2.87 Å, with 2 μB, for 4 in the crystal", -0.13]]}, "structures_in_r²SCAN": {"about": "Of the main states. Atoms are given in Å from the guest, with z along the line, and at the core y normal to {111}. The crystal's nearest neighbours are 2.36 Å apart. An interstitial's clean site is the six nearest atoms of the clean cell. A Löwdin charge depends on its basis, and suits only a comparison of the two places.", "clean_core": {"period_ang": 7.7, "in_7.70_ang_of_line": {"rings_of_3_4_5_or_7_atoms": {"5": 3}, "atoms_without_their_four_usual_neighbours": {}}, "shortest_and_longest_bonds_ang": {"Si–Si": [2.31, 2.46]}, "least_and_greatest_bond_angle_deg": [90, 126]}, "at_the_core": {"ang_from_the_core's_middle": 1.5, "side": "the extra half-plane's (compressed)", "clean_site's_Voronoi_volume_percent_over_the_crystal's": 1.7, "electron's_potential_energy_at_the_clean_site_over_the_far_atoms'_eV": 0.01, "nearest_atoms": "9 Si at 2.53–3.03 Å", "host_atoms_that_moved_over_0.3_bonds": 0, "Lowdin_charge_e": 0.69, "moment_added_to_the_cell_muB": 4.0, "guest's_Hirshfeld_moment_muB": 2.85, "charge_correction_eV": 0.07, "atoms": ["V 0.00 0.00 0.00", "Si -2.43 -0.70 0.12", "Si -0.34 2.53 -0.09", "Si 0.75 -0.49 2.49", "Si -1.20 -1.52 -1.82", "Si 0.77 1.82 1.88", "Si 0.79 1.76 -2.10", "Si 0.78 -0.52 -2.76", "Si -1.34 -1.49 2.11", "Si -2.52 1.67 0.06", "Si 2.64 -1.48 1.43", "Si 3.80 -0.68 -0.48", "Si 2.84 -1.52 -2.49", "Si -1.02 -3.84 -1.37", "Si 2.98 2.52 1.62"]}, "in_the_perfect_crystal": {"nearest_atoms": "10 Si at 2.47–2.75 Å", "host_atoms_that_moved_over_0.3_bonds": 0, "Lowdin_charge_e": 0.61, "moment_added_to_the_cell_muB": 4.0, "guest's_Hirshfeld_moment_muB": 2.41, "charge_correction_eV": 0.07, "atoms": ["V 0.00 0.00 0.00", "Si -1.17 0.83 2.02", "Si -1.17 0.83 -2.02", "Si 0.00 -2.47 0.00", "Si 2.33 0.82 0.00", "Si 1.12 1.58 1.94", "Si -1.12 -1.58 -1.94", "Si -1.12 -1.58 1.94", "Si 1.12 1.58 -1.94", "Si 2.25 -1.59 0.00", "Si -2.25 1.59 0.00"]}}, "run_times": ["r²SCAN relaxation of the host alone in the dipole's cell, with a search for lower electronic states, in our DFT code (576 atoms): 293 s on 32 vCPUs (AMD EPYC).", "a search of a defect's sites and shapes, with the learned potential PET-OMat, 2 runs (576 atoms): 184 to 355 s each on 16 vCPUs (AMD EPYC, Intel Xeon).", "r²SCAN relaxation of the defect in the dipole's cell, with a search for lower electronic states, in our DFT code, 29 runs (577 atoms): 43 to 83 s each on one H100.", "relaxations with a learned potential, and not DFT, 18 runs (577 atoms): 2 to 38 s each on one shared H100.", "HSE06 single point of the defect in the dipole's cell, with a search for lower electronic states, in our DFT code, 6 runs (577 atoms): 66 to 289 s each on one H100.", "HSE06 single point of the host alone in the dipole's cell, with a search for lower electronic states, in our DFT code (576 atoms): 46 s on one H100.", "r²SCAN relaxation of carriers that the clean core traps, in the dipole's cell, with a search for lower electronic states, in our DFT code, 2 runs (576 atoms): 335 to 360 s each on 32 vCPUs (AMD EPYC).", "dielectric-dependent r²SCAN hybrid single point of the defect in the dipole's cell, with a search for lower electronic states, in our DFT code (577 atoms): 220 s on one H100.", "dielectric-dependent r²SCAN hybrid single point of the host alone in the dipole's cell, with a search for lower electronic states, in our DFT code (576 atoms): 57 s on one H200.", "r²SCAN relaxation of the host alone in the perfect supercell, with a search for lower electronic states, in our DFT code (576 atoms): 321 s on 32 vCPUs (AMD EPYC).", "r²SCAN relaxation of the defect in the perfect supercell, with a search for lower electronic states, in our DFT code, 3 runs (577 atoms): 47 to 80 s each on one H100.", "HSE06 single point of the defect in the perfect supercell, with a search for lower electronic states, in our DFT code, 3 runs (577 atoms): 63 to 423 s each on one H100.", "HSE06 single point of the host alone in the perfect supercell, with a search for lower electronic states, in our DFT code (576 atoms): 47 s on one H100.", "dielectric-dependent r²SCAN hybrid single point of the defect in the perfect supercell, with a search for lower electronic states, in our DFT code (577 atoms): 531 s on one H100.", "dielectric-dependent r²SCAN hybrid single point of the host alone in the perfect supercell, with a search for lower electronic states, in our DFT code (576 atoms): 56 s on one H200."]}